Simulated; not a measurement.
{"formula": "C2H3CuO2", "space_group": "P2_1/m", "property": "band gap", "method": {"name": "HSE06, without phonons or spin–orbit coupling, but for the values that name the coupling", "program": "dft", "known_error": "In our tests on 80 compounds of Cu or Ag, HSE06 missed the measured gap by 0.35 eV on average, and was usually too narrow."}, "notes": ["Coordinates of k are in the reciprocal axes of the conventional cell.", "The remaining notes are on the crystal's structure and ground state.", "r²SCAN binds monovalent Cu in oxides too weakly against divalent Cu and the metal, by about 0.1 eV for each Cu atom in our test against measurement. So it makes Cu₂O unstable against CuO and Cu, though the real one is stable."], "values": {"band_gap_eV": 2.78, "gap_type": "indirect", "valence_top_at": "zone-boundary point k = (0.5, 0, −0.5)", "conduction_bottom_at": "Γ", "least_direct_gap_eV": 3.24, "least_direct_gap_at": "Γ", "band_gap_with_spin_orbit_eV": 2.77}, "structure": {"cell": {"a": 5.136, "b": 5.762, "c": 9.839, "beta": 92.63}, "sites": [["Cu", "2e", 0.0875, 0.25, 0.0405], ["Cu", "2e", 0.6618, 0.25, 0.9171], ["H", "2e", 0.4051, 0.25, 0.6259], ["H", "2e", 0.6399, 0.25, 0.4188], ["H", "4f", 0.1264, 0.0977, 0.559], ["H", "4f", 0.3811, 0.0984, 0.3287], ["C", "2e", 0.0741, 0.25, 0.7518], ["C", "2e", 0.1938, 0.25, 0.6161], ["C", "2e", 0.5088, 0.25, 0.3289], ["C", "2e", 0.6546, 0.25, 0.2008], ["O", "2e", 0.2226, 0.25, 0.8585], ["O", "2e", 0.5145, 0.25, 0.0899], ["O", "2e", 0.8277, 0.25, 0.7517], ["O", "2e", 0.9, 0.25, 0.2057]], "relaxed_in": "r²SCAN+rVV10", "starting_structure": "a measured one from the Crystallography Open Database"}, "ground_state": {"method": "r²SCAN+rVV10", "program": "dft", "energy_above_hull_meV_per_atom": 153, "band_gap_eV": 1.42, "magnetic_order": "none"}, "notes_on_the_results": {"notes": ["The gap with spin–orbit coupling is HSE06's, less the 0.01 eV that the coupling takes from the gap in r²SCAN on this structure.", "The remaining notes are on the crystal's structure and ground state.", "Its volume ends 8% smaller and its cell's b ends 7% shorter than in the measured structure from which it began. The calculation leaves out thermal and zero-point expansion."]}, "run_times": {"this_property": ["HSE06 single point with band energies (32 atoms, 60 k-points, bands at 7 k-points): 44 s on 16 vCPUs (AMD EPYC).", "r²SCAN single point (32 atoms, 36 k-points): 17 s on 4 vCPUs (AMD EPYC).", "r²SCAN single point (32 atoms, 140 k-points): 11 s on 16 vCPUs (AMD EPYC).", "r²SCAN single point with band energies, 2 runs (32 atoms, 36 k-points): 7 s (bands at 20 k-points) and 14 s (bands at 93 k-points) on 16 vCPUs (AMD EPYC).", "r²SCAN+SOC single point with band energies (32 atoms, 36 k-points, with a search for the band edges over many further k-points): 20 s on 16 vCPUs (AMD EPYC).", "Together these used 27 vCPU-minutes.", "Of these, the runs added for a study of the band edges with spin–orbit coupling (methods run: r²SCAN, r²SCAN+SOC) used 15 vCPU-minutes.", "A calculation may also rest on runs that weren't added for it."]}}